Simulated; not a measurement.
{"film": "amorphous In–Ga–Zn oxide (In:Ga:Zn = 1:4:1)", "defect": "one added H", "series": "Added H atoms in amorphous In–Ga–Zn oxide (In:Ga:Zn = 1:4:1), from site to site", "method": "Plane-wave PAW DFT in our DFT code, at the one k-point (¼, ¼, ¼) and at the film's own fixed lattice. r²SCAN found the structures, with the middle of a smooth cutoff at 330 eV in the searches and then at 540 eV. HSE06, DD-PBE0 and HISS are single points at those structures, at 510 eV. DD-PBE0 has 1/ε∞ = 0.294 of exact exchange, by the film's calculated ε∞, and HISS is a double range-separated hybrid. An even number of electrons was relaxed without spin, and then tested for a lower magnetic state in r²SCAN, but in the hybrids only at saddles with a narrow gap. \"HSE06, relaxed\" is no single point, but has each structure converged again in HSE06. At each charge DFT relaxed starting structures about the site, and for a full shell that stayed there a learned potential proposed more. The lowest form at the site was taken, which needn't be the lowest in the cell. Where hops were searched, it then settled, step by step, into any lower minimum that it reaches with its electrons kept, either over less than 0.2 eV or, if that minimum is no hop away, by a way no higher than its lowest hop. Values are for the settled form unless they say otherwise. H was searched throughout one sphere, of radius 3.5 Å about an O, so its forms lie at different places. At +1 it's a hydroxyl. At −1 it was searched as H⁻ on metal, and separately as a hydroxyl beside two electrons that metals trap within 4.2 Å of the H, and a level takes the lower of those in each method unless it says otherwise. That second search mostly began by drawing two metals together as the O between them made way. It had no learned potential, hops or settling, so how fast its form arises is unknown, and charge 0 wasn't started from it. A hop moves an O or H by over 1.5 Å to another site, or changes what an H is bonded to. It keeps any trapped electrons at every minimum and saddle on its way, and in r²SCAN has a barrier back of at least 0.15 eV. Its barrier is r²SCAN's highest saddle over the start, with no zero-point energy or correction for images. Where it has several, those within 0.1 eV of that one were tested too, and some lower ones, as where its prefactor is large. Its rate adds the waiting time over any of them that lengthens the wait by a quarter or more in some method. An untested one may still be the slowest. A rate is along that one way, and counts no time in any minimum but the start. A hop's end may fall further. A single hop may be undone, so these aren't the activation energies of diffusion. Climbing-image nudged elastic bands (NEBs) ran towards the likeliest neighbouring minima. A saddle was sought at each hump, and any that converged was relaxed down both sides, until saddles, or NEBs with no hump, joined the two ends, or a few rounds had run. The lowest hops found are given, with each sort of end in turn. Rates are from harmonic transition-state theory with quantum modes and no thermal expansion, times Skodje and Truhlar's tunnelling factor for a parabolic barrier. A prefactor is one saddle's rate divided by exp(−barrier/kT), so it includes the zero-point energy, which the barrier leaves out. Every method's rate has r²SCAN's prefactor, in which any other mode within 15 cm⁻¹ of zero counts as 15. The modes are the whole cell's, at the lower cutoff. Structures and charges are r²SCAN's. In, Ga and Zn count as bonded to O within 2.65, 2.35 and 2.5 Å, and to H within 2.45, 2.2 and 2.25. A bond to O is broken or made if it passes that by 0.15 Å on both sides. Coordinates are in Å from the O, the vacant site, the H or the middle of two H.", "film's_making": "The film is modelled by 8 cubic, periodic and stoichiometric cells of 174 atoms, with no surface and no hydrogen of their own. A learned potential cooled each from a melt, at 10 K/ps from 1,900 to 700 K, at no pressure. r²SCAN relaxed the cells to zero pressure, though a cube keeps a shear stress of about 1 GPa, and aged them: it put a vacancy (neutral, and +2) or a proton at each O, or a hydride beside each metal atom, relaxed, undid that and relaxed again, and kept any form that was over 0.04 eV lower with no O–O or metal–metal bond. A wider search can still find lower ones. A sputtered or ALD film isn't made so, and its structure may differ.", "known_errors": "At 34 sites r²SCAN's search was repeated with twice the effort and another seed. Of their 50 lowest barriers, 37 stayed within 0.05 eV. The rest moved by a median of 24%, and three several-fold, mostly as the defect began in another form. At the full cutoff and with opposite finite differences, 12 hops' r²SCAN prefactors moved by 0.08 of a decade (root mean square; 20%), but the harmonic approximation itself wasn't tested. Converged again in cells eight times as large, in r²SCAN at the lower cutoff, 61 barriers moved by 0.10 eV (root mean square; 12% of their mean), and most where the defect rearranges the film widely. Nine more had saddles whose filled level lay over r²SCAN's conduction edge or within 0.3 eV of it, and at least four of those ionised. Even with their electrons kept at the defect, the nine fell by 25% on average (17% in HSE06 at those structures), and two by over 75%. At the same structures, 31 r²SCAN barriers differed in VASP by 0.05 eV (root mean square; 6%). Against the RPA at the same structures, 36 barriers of defects with H were on average 12% lower in r²SCAN, and 7 to 8% in HSE06 and DD-PBE0, while HISS's scattered by 12%. For 24 of bare vacancies, the root mean square difference was 5% in HSE06 and DD-PBE0, 10% in r²SCAN and 14% in HISS. ", "lab_check": "We found no measurement of single hops in a film, or of H⁻'s, so only H⁺'s long-range diffusion was tested. For H⁺ in crystalline In₂O₃, HSE06's diffusivity at 450 °C was 6 times the measured one, within our bar of 30 times, but its activation energy was 44% (0.21 eV) too high, which misses our bar of 25%. In amorphous InGaZnO₄, HSE06's diffusivity (a geometric mean of eight cells) was off from four measured ones by a factor of 12 (from the logarithms' root mean square), within the bar of 30, being about 12 times too low at 100 °C and 19 times too high at 400. Its activation energy was 54% (0.44 eV) over the slope through those four, which misses the bar of 25%, and the other methods' were 46 to 68% over. The search was widened after the first comparison, in which HSE06 had a factor of 14 and 61%. The four are from one study, by way of a later paper's figure, of films rich in H whose ratio we took to be 1:1:1, and don't lie on one line: deuterium's slope up to 200 °C is 0.89 eV, and H's from 300 °C is 1.29. In crystalline ZnO, where we set no bar as measured slopes disagree, HSE06's diffusivity at 300 °C was about 85 times two measured ones, which traps may lower. Models of films' anneals and transistors' drift that were built on like calculations have missed their tests against measurements.", "cell": {"atoms": "In12 Ga48 Zn12 O102", "side_Å": 12.8, "film's_density_g/cm³": 5.53}, "site": "cell 8, site 91, an O that was chosen at random, apart from its cell's others", "charges": [{"charge": "+1", "start": {"hydrogen_is": "a hydroxyl", "hydrogen": [{"nearest_O_Å": 0.984, "next_O_Å": 1.99, "between_those_O_Å": 2.97, "nearest_O's_metals": "Ga at 1.90 Å (4 O), Ga at 2.05 Å (5 O)", "Bader_charge_e": 0.62}]}, "search": "19 relaxations at neighbouring places, 30 NEBs and 37 saddles", "hops": [{"hop": "the proton moves to another O", "saddles_on_the_way": 1, "H_moves_Å": [1.17], "film's_change": {"furthest_move": "Zn by 0.60 Å", "move_over_0.5_Å": "1 Zn", "bonds_broken": "1 Zn–O", "bonds_made": "1 Zn–O"}, "saddle": {"its_unstable_mode_moves_most": "H", "hydrogen": [{"nearest_O_Å": 1.144, "next_O_Å": 1.28, "between_those_O_Å": 2.33, "nearest_O's_metals": "Ga at 1.86 Å (4 O), Ga at 1.93 Å (5 O)", "Bader_charge_e": 0.62}], "atoms_within_3.5_Å_of_the_moving_H_xyz": "H 0.00 0.00 0.00; O 0.69 -0.19 -0.89; O -1.17 0.29 0.42; Ga -0.66 0.91 -1.72; Ga 0.34 -2.01 -0.97; O 0.79 0.89 2.16; Ga -0.94 1.62 1.65; Ga -2.52 -0.93 -0.27; O -1.38 -2.40 -0.58; O -0.35 2.62 -1.18; O -2.35 0.18 -1.84; O 1.52 -2.71 0.23; Ga 1.07 -0.69 3.02; O -0.31 -1.95 2.85", "imaginary_wavenumber_cm⁻¹": 638}, "end": {"hydrogen_is": "a hydroxyl", "hydrogen": [{"nearest_O_Å": 0.98, "next_O_Å": 1.74, "between_those_O_Å": 2.5, "nearest_O's_metals": "Ga at 1.86 Å (5 O), Ga at 2.08 Å (5 O)", "Bader_charge_e": 0.62}]}, "end_over_the_start_eV": {"r²SCAN": 0.1, "HSE06": 0.07, "DD-PBE0": 0.06, "HISS": 0.06, "HSE06, relaxed": 0.07}, "barrier_eV": {"r²SCAN": 0.38, "HSE06": 0.35, "DD-PBE0": 0.35, "HISS": 0.36, "HSE06, relaxed": 0.35}, "barrier's_range_across_methods": {"eV": 0.03, "percent_of_their_mean": 9}, "zero-point_change_eV": -0.09, "rates": {"100 °C": {"prefactor_THz": 100.0, "log10_of_the_rate_per_second": {"r²SCAN": 8.9, "HSE06": 9.3, "DD-PBE0": 9.2, "HISS": 9.1, "HSE06, relaxed": 9.3}, "range_in_decades": 0.4, "H's_rate_over_D's": 3.3}, "250 °C": {"prefactor_THz": 43.0, "log10_of_the_rate_per_second": {"r²SCAN": 10.0, "HSE06": 10.3, "DD-PBE0": 10.2, "HISS": 10.1, "HSE06, relaxed": 10.3}, "range_in_decades": 0.3, "H's_rate_over_D's": 2.4}, "400 °C": {"prefactor_THz": 27.0, "log10_of_the_rate_per_second": {"r²SCAN": 10.6, "HSE06": 10.8, "DD-PBE0": 10.8, "HISS": 10.7, "HSE06, relaxed": 10.8}, "range_in_decades": 0.2, "H's_rate_over_D's": 2.0}}}, {"hop": "the proton moves to another O", "saddles_on_the_way": 1, "H_moves_Å": [1.19], "film's_change": {"furthest_move": "Zn by 0.51 Å", "move_over_0.5_Å": "1 Zn", "bonds_broken": "1 Zn–O", "bonds_made": "1 Zn–O"}, "saddle": {"its_unstable_mode_moves_most": "H", "hydrogen": [{"nearest_O_Å": 1.213, "next_O_Å": 1.31, "between_those_O_Å": 2.52, "nearest_O's_metals": "Ga at 1.90 Å (4 O), Ga at 1.99 Å (4 O), Ga at 2.12 Å (5 O)", "Bader_charge_e": 0.63}], "atoms_within_3.5_Å_of_the_moving_H_xyz": "H 0.00 0.00 0.00; O -0.10 0.32 1.17; O 0.00 -0.41 -1.24; O -2.39 0.17 -0.42; Ga -2.00 1.24 0.97; Ga 0.19 -1.16 2.32; Ga -0.51 -2.22 -1.43; Ga -1.58 0.52 -2.14; O 1.65 2.00 -0.85; Zn 1.79 0.54 -2.11; Ga 0.54 2.02 1.97; O 1.90 -1.56 1.72; O -0.85 2.76 0.99; O 0.66 -3.10 -0.35; O -1.22 2.29 -1.86; In 2.50 -2.16 -0.21; O -1.22 -2.39 2.18", "imaginary_wavenumber_cm⁻¹": 1061}, "end": {"hydrogen_is": "a hydroxyl", "hydrogen": [{"nearest_O_Å": 0.979, "next_O_Å": 2.27, "between_those_O_Å": 3.12, "nearest_O's_metals": "Ga at 1.92 Å (4 O), Ga at 1.98 Å (4 O), Ga at 2.22 Å (5 O)", "Bader_charge_e": 0.63}]}, "end_over_the_start_eV": {"r²SCAN": 0.19, "HSE06": 0.23, "DD-PBE0": 0.24, "HISS": 0.27, "HSE06, relaxed": 0.23}, "barrier_eV": {"r²SCAN": 0.46, "HSE06": 0.53, "DD-PBE0": 0.58, "HISS": 0.66, "HSE06, relaxed": 0.53}, "barrier's_range_across_methods": {"eV": 0.2, "percent_of_their_mean": 37}, "zero-point_change_eV": -0.16, "rates": {"100 °C": {"prefactor_THz": 2400.0, "log10_of_the_rate_per_second": {"r²SCAN": 9.2, "HSE06": 8.2, "DD-PBE0": 7.6, "HISS": 6.4, "HSE06, relaxed": 8.2}, "range_in_decades": 2.8, "H's_rate_over_D's": 5.0}, "250 °C": {"prefactor_THz": 530.0, "log10_of_the_rate_per_second": {"r²SCAN": 10.3, "HSE06": 9.6, "DD-PBE0": 9.2, "HISS": 8.3, "HSE06, relaxed": 9.6}, "range_in_decades": 2.0, "H's_rate_over_D's": 3.2}, "400 °C": {"prefactor_THz": 250.0, "log10_of_the_rate_per_second": {"r²SCAN": 11.0, "HSE06": 10.4, "DD-PBE0": 10.1, "HISS": 9.4, "HSE06, relaxed": 10.4}, "range_in_decades": 1.5, "H's_rate_over_D's": 2.5}}}, {"hop": "the proton moves to another O", "saddles_on_the_way": 3, "at_the_highest": "a rearrangement on the way", "H_moves_Å": [3.47], "film's_change": {"furthest_move": "Zn by 2.18 Å", "move_over_0.5_Å": "1 Zn", "bonds_broken": "3 Zn–O", "bonds_made": "2 Zn–O"}, "saddle": {"its_unstable_mode_moves_most": "Zn", "hydrogen": [{"nearest_O_Å": 0.98, "next_O_Å": 1.69, "between_those_O_Å": 2.64, "nearest_O's_metals": "Ga at 1.93 Å (6 O), Ga at 2.03 Å (5 O)", "Bader_charge_e": 0.57}], "atoms_within_3.5_Å_of_the_moving_H_xyz": "H 0.00 0.00 0.00; O 0.43 -0.11 -0.87; O -1.16 0.39 1.16; Zn 0.42 1.52 1.41; Ga -1.46 -0.44 -1.52; Ga 2.29 -0.37 -0.39; O -1.46 -1.93 -0.34; O 1.99 0.36 1.60; Ga -1.81 -1.33 1.45; O 1.53 -2.23 0.27; O -2.17 1.27 -1.19; Ga 0.09 -2.93 -0.65; O -0.06 3.04 -0.58; O 2.66 1.49 -0.95; Ga -2.76 1.47 0.74; In 1.22 -1.30 2.74; O -0.65 -2.15 2.57", "imaginary_wavenumber_cm⁻¹": 64}, "end": {"hydrogen_is": "a hydroxyl", "hydrogen": [{"nearest_O_Å": 0.976, "next_O_Å": 2.05, "between_those_O_Å": 3.0, "nearest_O's_metals": "Ga at 1.90 Å (6 O), Ga at 1.92 Å (4 O)", "Bader_charge_e": 0.62}]}, "end_over_the_start_eV": {"r²SCAN": 0.29, "HSE06": 0.36, "DD-PBE0": 0.4, "HISS": 0.48, "HSE06, relaxed": 0.35}, "barrier_eV": {"r²SCAN": 0.83, "HSE06": 0.89, "DD-PBE0": 0.94, "HISS": 1.1, "HSE06, relaxed": 0.89}, "barrier's_range_across_methods": {"eV": 0.27, "percent_of_their_mean": 29}, "zero-point_change_eV": -0.05, "rates": {"100 °C": {"prefactor_THz": 9.5, "log10_of_the_rate_per_second": {"r²SCAN": 1.8, "HSE06": 1.0, "DD-PBE0": 0.2, "HISS": -1.9, "HSE06, relaxed": 1.0}, "range_in_decades": 3.7, "H's_rate_over_D's": 1.0}, "250 °C": {"prefactor_THz": 7.5, "log10_of_the_rate_per_second": {"r²SCAN": 4.9, "HSE06": 4.3, "DD-PBE0": 3.8, "HISS": 2.3, "HSE06, relaxed": 4.3}, "range_in_decades": 2.6, "H's_rate_over_D's": 1.0}, "400 °C": {"prefactor_THz": 6.7, "log10_of_the_rate_per_second": {"r²SCAN": 6.6, "HSE06": 6.2, "DD-PBE0": 5.8, "HISS": 4.6, "HSE06, relaxed": 6.2}, "range_in_decades": 2.0, "H's_rate_over_D's": 1.0}}}]}, {"charge": "−1", "start": {"hydrogen_is": "H on metal", "hydrogen": [{"nearest_O_Å": 2.479, "its_metals": "In at 1.90 Å (4 O), In at 2.10 Å (5 O)", "Bader_charge_e": -0.47}]}, "search": "43 relaxations at neighbouring places, 23 NEBs and 31 saddles", "ionising": "It can give electrons to the conduction band, as it becomes a hydroxyl. In r²SCAN the lowest such way found has its top 1.46 eV over the start. That is only an upper bound, and has no rate, since the band lies well over its true edge at this k-point.", "hops": [{"hop": "from H on metal to a hydroxyl", "saddles_on_the_way": 1, "H_moves_Å": [2.31], "film's_change": {"furthest_move": "O by 0.54 Å", "move_over_0.5_Å": "2 O", "bonds_broken": "1 In–O and 1 Ga–O", "bonds_made": "1 Ga–O"}, "saddle": {"its_unstable_mode_moves_most": "H", "hydrogen": [{"nearest_O_Å": 1.496, "its_metals": "In at 1.75 Å (3 O)", "Bader_charge_e": -0.03}], "atoms_within_3.5_Å_of_the_moving_H_xyz": "H 0.00 0.00 0.00; O 0.67 0.69 -1.14; In -0.72 -1.38 0.79; Zn -1.20 1.27 -1.57; Ga 2.26 1.06 -0.28; Ga 0.74 -0.43 -2.78; O 0.67 -2.95 0.34; O 2.99 -0.46 0.45; O -1.34 2.74 -0.26; O 1.89 2.30 1.01; O -0.07 -2.33 -2.19; O -2.98 0.25 -1.32; O -1.40 -1.20 2.78; O -0.99 0.12 -3.18; O -2.46 -2.37 0.25", "imaginary_wavenumber_cm⁻¹": 514}, "end": {"hydrogen_is": "a hydroxyl", "hydrogen": [{"nearest_O_Å": 1.009, "next_O_Å": 2.9, "between_those_O_Å": 2.98, "nearest_O's_metals": "Ga at 1.90 Å (4 O), Zn at 2.10 Å (5 O), Ga at 2.12 Å (6 O)", "Bader_charge_e": 0.46}], "trapped_electrons": {"of_the_highest_filled_level": "In with 3 O has 31% (and gains 0.97 e)"}}, "end_over_the_start_eV": {"r²SCAN": 0.65, "HSE06": 0.6, "DD-PBE0": 0.63, "HISS": 0.73, "HSE06, relaxed": 0.6}, "barrier_eV": {"r²SCAN": 1.08, "HSE06": 1.08, "DD-PBE0": 1.1, "HISS": 1.18, "HSE06, relaxed": 1.07}, "barrier's_range_across_methods": {"eV": 0.11, "percent_of_their_mean": 10}, "zero-point_change_eV": -0.02, "rates": {"100 °C": {"prefactor_THz": 26.0, "log10_of_the_rate_per_second": {"r²SCAN": -1.2, "HSE06": -1.1, "DD-PBE0": -1.4, "HISS": -2.5, "HSE06, relaxed": -1.1}, "range_in_decades": 1.4, "H's_rate_over_D's": 1.6}, "250 °C": {"prefactor_THz": 22.0, "log10_of_the_rate_per_second": {"r²SCAN": 2.9, "HSE06": 3.0, "DD-PBE0": 2.8, "HISS": 2.0, "HSE06, relaxed": 3.0}, "range_in_decades": 1.0, "H's_rate_over_D's": 1.4}, "400 °C": {"prefactor_THz": 21.0, "log10_of_the_rate_per_second": {"r²SCAN": 5.2, "HSE06": 5.3, "DD-PBE0": 5.1, "HISS": 4.5, "HSE06, relaxed": 5.3}, "range_in_decades": 0.8, "H's_rate_over_D's": 1.3}}, "notes": ["At the end, in r²SCAN, the highest filled level lies over the conduction edge or within 0.3 eV of it, so in a larger cell the band may take its electrons."]}, {"hop": "H moves among the metals", "saddles_on_the_way": 1, "H_moves_Å": [3.1], "film's_change": {"furthest_move": "O by 1.16 Å", "move_over_0.5_Å": "3 O and 1 Ga", "bonds_broken": "2 Ga–O", "bonds_made": "3 Ga–O and 1 Zn–O"}, "saddle": {"its_unstable_mode_moves_most": "H", "hydrogen": [{"nearest_O_Å": 2.402, "its_metals": "Ga at 1.59 Å (4 O)", "Bader_charge_e": -0.41}], "atoms_within_3.5_Å_of_the_moving_H_xyz": "H 0.00 0.00 0.00; Ga -0.06 0.86 1.33; O 1.44 0.80 -1.75; O -0.65 -0.60 2.33; O -1.16 2.24 -0.19; O 1.83 0.93 1.69; In -0.19 -2.43 1.25; Zn 2.48 1.24 -0.20; O -1.54 -2.30 -0.34; In -0.08 2.19 -2.09; O 1.91 -2.10 1.31; Ga -2.83 1.55 -0.06; O -0.24 2.57 2.21; Ga 1.68 -0.57 -2.92; O -3.42 -0.16 -0.64", "imaginary_wavenumber_cm⁻¹": 112}, "end": {"hydrogen_is": "H on metal", "hydrogen": [{"nearest_O_Å": 2.381, "its_metals": "Ga at 1.56 Å (3 O), Ga at 2.11 Å (4 O)", "Bader_charge_e": -0.42}]}, "end_over_the_start_eV": {"r²SCAN": 0.91, "HSE06": 1.02, "DD-PBE0": 1.09, "HISS": 1.31, "HSE06, relaxed": 0.93}, "barrier_eV": {"r²SCAN": 1.25, "HSE06": 1.35, "DD-PBE0": 1.42, "HISS": 1.61, "HSE06, relaxed": 1.34}, "barrier's_range_across_methods": {"eV": 0.36, "percent_of_their_mean": 26}, "zero-point_change_eV": -0.06, "rates": {"100 °C": {"prefactor_THz": 56.0, "log10_of_the_rate_per_second": {"r²SCAN": -3.2, "HSE06": -4.5, "DD-PBE0": -5.4, "HISS": -8.0, "HSE06, relaxed": -4.4}, "range_in_decades": 4.8, "H's_rate_over_D's": 0.8}, "250 °C": {"prefactor_THz": 47.0, "log10_of_the_rate_per_second": {"r²SCAN": 1.6, "HSE06": 0.7, "DD-PBE0": 0.0, "HISS": -1.8, "HSE06, relaxed": 0.7}, "range_in_decades": 3.5, "H's_rate_over_D's": 0.9}, "400 °C": {"prefactor_THz": 44.0, "log10_of_the_rate_per_second": {"r²SCAN": 4.3, "HSE06": 3.6, "DD-PBE0": 3.1, "HISS": 1.6, "HSE06, relaxed": 3.6}, "range_in_decades": 2.7, "H's_rate_over_D's": 0.9}}}]}], "note_on_the_runs": "A run of rough relaxations has up to four, with the time of all and the steps of the longest.", "run_times": ["rough r²SCAN relaxations of a search, in our DFT code, 11 runs (175 atoms): 149 to 397 s each on 8 vCPUs (AMD EPYC).", "rough r²SCAN bands, with their saddles and descents, in our DFT code, 53 runs (175 atoms): 170 to 1,704 s each on 8 vCPUs (AMD EPYC, Intel Xeon).", "r²SCAN saddle search and single point, in our DFT code, 6 runs (175 atoms): 206 to 333 s each on 8 vCPUs (AMD EPYC, Intel Xeon).", "single points in HSE06, DD-PBE0, HISS, with the search for lower states, in our DFT code, 10 runs (175 atoms): 42 to 72 s each on one H100.", "HSE06 saddle search and single point, in our DFT code, 5 runs (175 atoms): 27 to 38 s each on one H100.", "r²SCAN relaxation and single point, in our DFT code, 5 runs (175 atoms): 181 to 392 s each on 8 vCPUs (AMD EPYC, Intel Xeon).", "HSE06 relaxation and single point, in our DFT code, 5 runs (175 atoms): 24 to 30 s each on one H100.", "the whole cell's rough r²SCAN force constants, by finite differences, in our DFT code, 7 runs (175 atoms): 199 to 262 s each on one H100.", "rough r²SCAN relaxations of a search, in our DFT code, 6 runs (175 atoms): 345 to 1,235 s each on 4 vCPUs (AMD EPYC, Intel Xeon)."]}